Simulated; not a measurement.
{"material": "amorphous Ga₁O₁.₂₉N₀.₁₄ on monolayer WS₂", "family": "amorphous insulators on monolayer channels", "design": {"channel": "WS2", "host": "Ga", "guest": null, "share": 0.3, "nitrogen": 0.1}, "what": "one periodic stack of amorphous Ga₁O₁.₂₉N₀.₁₄ and monolayer WS₂, with two interfaces", "formula": "Ga57W12H8N9O76S24", "method": "A stack is periodic, with one perfect trigonal prismatic sheet of 12 formula units between the two faces of a film of the insulator. The film was melted and quenched alone by the learned potential PET-MAD, with every mass set to 25 u, and four hydrogens on each face, which extra anions balance (two H₂O in an oxide). Restraints kept it within 21 Å, the anions apart, and each hydrogen on an anion near its face. That potential, with D3's dispersion, laid the sheet on the film and set the stack's height. Then r²SCAN+rVV10 relaxed its atoms for up to about eight steps at Γ, and r²SCAN at one other k-point lined up the sheet and the film's middle by the potentials at their atoms. The insulator's edges are medians over 6 cells of the glass alone, which PET-MAD quenched and r²SCAN relaxed. They are from PBE0 with 1/ε∞ of exact exchange, in one snapshot of PET-MAD's zero-point and 300 K vibrations. The sheet is cut from the 2H crystal, as r²SCAN+rVV10 relaxes that. Its edges are the free sheet's in HSE06, each moved as spin–orbit coupling moves r²SCAN's. The code is our DFT code, but for the crystal, the spin–orbit shifts and the glass's ε∞, which are VASP's.", "check_against_measurements": {"summary": "This method failed its check, against 20 barriers for holes by photoemission on MoS₂ and WS₂ of one or more layers. A change of insulator was 1.31 eV off (root mean square), where 0.5 was allowed and predicting no change gives 1.28. The values were 1.0 eV off, and the worst, one each of TiO₂ and ZnO, 2.5 eV. Three changes of channel on silica were 0.95 eV off, against 0.57. Six conduction edges by internal photoemission were from 0.4 eV too low to 1.4 eV too high. These figures are from before hydrogen was tethered to the anions in the melt. The channel's gap, which the barrier for electrons subtracts, is unchecked, as are the density, the permittivity and the bonds.", "properties": {}}, "caveats": ["The barriers rest on the dipoles of the film's faces, which the potential and the assumed amount of hydrogen set, and the standard errors leave that out. The potential feels no long-range field, and nothing keeps a film unpolarised. So a stack's barriers are for the film's middle, between faces whose own can differ by 2 eV. An insulator that is grown on a sheet may meet it quite differently, and its screening of the sheet's gap isn't included.", "A stack has a gap if r²SCAN gives it over 0.3 eV at its one k-point. The others are averaged in, and the mean is unsound if they are the majority.", "By our own rule, a cell is partly crystallised if its cations' strongest Bragg peak is over half a perfect crystal's. Glassy ones have 0.15 to 0.4 of it, and some lie between.", "The hybrid's gaps of these glasses can miss those of real films by about 2 eV either way. Silica's is 9.9 eV against a measured 8.9 (Afanas'ev and Stesmans, 2000).", "The quick quench leaves defects in some films, such as molecules of water, or silicon with under four anions."], "this_stack": {"electron_barrier_ev": -0.751, "hole_barrier_ev": 2.949, "r2scan_gap_at_one_k_point_ev": 1.428}, "mean_of_all_stacks": {"electron_barrier_ev": -0.213, "hole_barrier_ev": 2.412, "percent_with_a_gap": 93.75}, "partly_crystallised": false, "strongest_bragg_peak_of_the_cations": 0.163, "closest_pair_across_without_hydrogen": {"atoms": "S–O", "angstrom": 2.84}, "hydrogens_on_no_anion": 0, "oxygens_with_two_or_more_hydrogens": 0, "quench_ps": 15.0, "structure_from_learned_potential": {"lattice_angstrom": [[10.97, 0.0, 0.0], [-5.485, 9.5, 0.0], [0.0, 0.0, 26.15]], "sites_fractional": [["W", 0.1306, 0.6196, 0.057], ["S", 0.7981, 0.2869, 0.9975], ["S", 0.798, 0.2868, 0.1173], ["W", 0.298, 0.9537, 0.0562], ["S", 0.9646, 0.6186, 0.9972], ["S", 0.9651, 0.6209, 0.1169], ["W", 0.1304, 0.1191, 0.0558], ["S", 0.7975, 0.7861, 0.9965], ["S", 0.7985, 0.7866, 0.1159], ["W", 0.298, 0.4531, 0.0561], ["S", 0.9639, 0.1204, 0.9963], ["S", 0.9644, 0.1179, 0.1162], ["W", 0.4647, 0.7875, 0.0563], ["S", 0.1284, 0.4509, 0.998], ["S", 0.1313, 0.4519, 0.1158], ["W", 0.4645, 0.2866, 0.0566], ["S", 0.1315, 0.9524, 0.9961], ["S", 0.1312, 0.9535, 0.1159], ["W", 0.6315, 0.6203, 0.0566], ["S", 0.2986, 0.2873, 0.9963], ["S", 0.2964, 0.2857, 0.1155], ["W", 0.798, 0.9533, 0.0563], ["S", 0.4654, 0.6205, 0.997], ["S", 0.4647, 0.6219, 0.1155], ["W", 0.6312, 0.1203, 0.0571], ["S", 0.2968, 0.7854, 0.9972], ["S", 0.2981, 0.7882, 0.1158], ["W", 0.7978, 0.4535, 0.0574], ["S", 0.4651, 0.1203, 0.9968], ["S", 0.4635, 0.1202, 0.1164], ["W", 0.9646, 0.7861, 0.0563], ["S", 0.6315, 0.4535, 0.9971], ["S", 0.6299, 0.4539, 0.1167], ["W", 0.9629, 0.2842, 0.0574], ["S", 0.6309, 0.9539, 0.9967], ["S", 0.6314, 0.9534, 0.1165], ["N", 0.7687, 0.82, 0.6582], ["O", 0.5435, 0.9639, 0.3377], ["Ga", 0.3882, 0.0967, 0.4503], ["Ga", 0.4184, 0.6165, 0.4611], ["O", 0.9684, 0.4044, 0.7285], ["Ga", 0.0743, 0.6763, 0.6674], ["O", 0.9284, 0.8199, 0.7581], ["Ga", 0.2145, 0.3197, 0.4321], ["O", 0.4511, 0.8964, 0.2365], ["O", 0.1506, 0.1212, 0.6419], ["O", 0.3878, 0.6513, 0.8115], ["Ga", 0.2323, 0.0114, 0.6458], ["N", 0.7495, 0.8868, 0.2305], ["Ga", 0.4058, 0.8883, 0.7121], ["O", 0.5116, 0.6188, 0.3134], ["Ga", 0.8834, 0.3718, 0.793], ["O", 0.1849, 0.4258, 0.5575], ["Ga", 0.4418, 0.8258, 0.8384], ["O", 0.6045, 0.1784, 0.5444], ["Ga", 0.5049, 0.4822, 0.2661], ["Ga", 0.5953, 0.8074, 0.6455], ["O", 0.7235, 0.9491, 0.507], ["Ga", 0.5182, 0.194, 0.7063], ["O", 0.9545, 0.7988, 0.5603], ["Ga", 0.229, 0.4351, 0.2239], ["O", 0.6205, 0.5018, 0.3887], ["O", 0.8124, 0.4975, 0.7974], ["N", 0.5615, 0.9264, 0.6038], ["O", 0.2753, 0.3506, 0.8357], ["O", 0.8848, 0.2473, 0.5325], ["O", 0.0452, 0.0219, 0.2766], ["Ga", 0.1333, 0.5966, 0.2726], ["O", 0.0579, 0.2763, 0.2209], ["O", 0.2306, 0.6149, 0.2108], ["Ga", 0.271, 0.8157, 0.4624], ["O", 0.8793, 0.6006, 0.649], ["O", 0.6286, 0.4216, 0.2792], ["O", 0.9228, 0.2451, 0.3321], ["Ga", 0.951, 0.3262, 0.6656], ["O", 0.7266, 0.7299, 0.866], ["O", 0.0755, 0.8438, 0.6561], ["Ga", 0.5296, 0.3891, 0.4477], ["N", 0.1992, 0.9527, 0.4729], ["O", 0.0715, 0.1153, 0.542], ["Ga", 0.5033, 0.5298, 0.5763], ["O", 0.3718, 0.7441, 0.4982], ["Ga", 0.6388, 0.46, 0.76], ["Ga", 0.1435, 0.5455, 0.7541], ["Ga", 0.2484, 0.4925, 0.8502], ["O", 0.1119, 0.9052, 0.3649], ["O", 0.443, 0.2401, 0.4968], ["N", 0.5813, 0.7535, 0.4219], ["O", 0.4025, 0.4658, 0.2109], ["Ga", 0.0701, 0.1641, 0.6945], ["O", 0.7788, 0.1859, 0.8021], ["O", 0.3871, 0.4307, 0.4704], ["O", 0.8092, 0.8268, 0.3438], ["Ga", 0.543, 0.8461, 0.5395], ["Ga", 0.6469, 0.6812, 0.3664], ["O", 0.9542, 0.0194, 0.85], ["O", 0.8892, 0.1405, 0.694], ["Ga", 0.4478, 0.2124, 0.5659], ["O", 0.5471, 0.672, 0.5283], ["Ga", 0.8575, 0.845, 0.2758], ["O", 0.3351, 0.8541, 0.884], ["O", 0.2728, 0.7406, 0.6671], ["O", 0.5167, 0.7968, 0.7116], ["Ga", 0.6374, 0.9615, 0.2395], ["O", 0.5361, 0.2236, 0.631], ["Ga", 0.7179, 0.1491, 0.3365], ["O", 0.4494, 0.9679, 0.4379], ["Ga", 0.9582, 0.6803, 0.7857], ["Ga", 0.0803, 0.722, 0.3658], ["Ga", 0.5775, 0.9223, 0.405], ["Ga", 0.7603, 0.3058, 0.509], ["Ga", 0.9199, 0.1075, 0.5016], ["O", 0.7992, 0.2954, 0.6261], ["N", 0.1303, 0.1522, 0.3857], ["Ga", 0.1179, 0.9698, 0.5358], ["Ga", 0.7583, 0.7826, 0.7279], ["O", 0.4226, 0.2296, 0.4008], ["Ga", 0.1825, 0.2679, 0.5886], ["Ga", 0.8291, 0.6154, 0.5341], ["O", 0.2006, 0.4774, 0.2937], ["Ga", 0.3857, 0.9276, 0.2968], ["O", 0.7071, 0.3729, 0.4542], ["O", 0.4465, 0.6121, 0.6278], ["O", 0.6304, 0.9466, 0.8587], ["Ga", 0.9539, 0.1564, 0.3868], ["O", 0.1276, 0.1348, 0.7562], ["O", 0.2821, 0.0326, 0.5773], ["O", 0.7581, 0.0781, 0.3995], ["O", 0.8683, 0.6993, 0.2474], ["Ga", 0.8942, 0.7772, 0.63], ["O", 0.2762, 0.5777, 0.9106], ["Ga", 0.7472, 0.0786, 0.7432], ["Ga", 0.8308, 0.5431, 0.2821], ["O", 0.4694, 0.2823, 0.7636], ["O", 0.7347, 0.1478, 0.2622], ["Ga", 0.1871, 0.0801, 0.3272], ["Ga", 0.7601, 0.8917, 0.8383], ["Ga", 0.4986, 0.2756, 0.3326], ["Ga", 0.9297, 0.2856, 0.2619], ["O", 0.078, 0.4746, 0.8191], ["Ga", 0.7349, 0.8014, 0.4729], ["O", 0.6704, 0.5102, 0.5811], ["Ga", 0.6372, 0.1193, 0.6078], ["O", 0.2421, 0.0674, 0.8274], ["O", 0.3449, 0.026, 0.6989], ["O", 0.0895, 0.6776, 0.7413], ["O", 0.6788, 0.3754, 0.706], ["Ga", 0.3017, 0.2374, 0.7946], ["O", 0.0242, 0.2508, 0.4508], ["Ga", 0.7237, 0.4225, 0.637], ["O", 0.1491, 0.6821, 0.422], ["O", 0.755, 0.6448, 0.4775], ["Ga", 0.0768, 0.9749, 0.4238], ["O", 0.0631, 0.8091, 0.8346], ["O", 0.3785, 0.3388, 0.5838], ["N", 0.615, 0.6107, 0.7535], ["Ga", 0.2633, 0.5615, 0.6479], ["Ga", 0.2583, 0.91, 0.8352], ["Ga", 0.0225, 0.4297, 0.5595], ["O", 0.2771, 0.5239, 0.7207], ["O", 0.2115, 0.7596, 0.3092], ["O", 0.9222, 0.9516, 0.4597], ["O", 0.8993, 0.4904, 0.5351], ["Ga", 0.332, 0.4866, 0.3384], ["O", 0.6661, 0.279, 0.353], ["Ga", 0.0537, 0.9697, 0.8014], ["N", 0.9092, 0.573, 0.3481], ["O", 0.594, 0.07, 0.7095], ["O", 0.1254, 0.3294, 0.653], ["O", 0.9485, 0.4678, 0.2547], ["O", 0.0721, 0.5189, 0.6287], ["Ga", 0.7707, 0.4523, 0.3899], ["N", 0.3603, 0.0923, 0.2999], ["O", 0.3648, 0.3415, 0.3136], ["O", 0.3768, 0.8931, 0.7839], ["Ga", 0.459, 0.6288, 0.7486], ["O", 0.7529, 0.9239, 0.7694], ["O", 0.2796, 0.5006, 0.4027], ["H", 0.0486, 0.0947, 0.2541], ["H", 0.7109, 0.8108, 0.2033], ["H", 0.3615, 0.1175, 0.2622], ["H", 0.3228, 0.7013, 0.2133], ["H", 0.7693, 0.7462, 0.8995], ["H", 0.9832, 0.1174, 0.8448], ["H", 0.2606, 0.6573, 0.9078], ["H", 0.6667, 0.0428, 0.8448]]}, "structure_after_r2scan": {"lattice_angstrom": [[10.97, 0.0, 0.0], [-5.485, 9.5, 0.0], [0.0, 0.0, 26.15]], "sites_fractional": [["W", 0.0981, 0.5977, 0.056], ["S", 0.765, 0.2648, 0.9962], ["S", 0.7646, 0.2643, 0.1164], ["W", 0.2652, 0.9324, 0.0554], ["S", 0.9316, 0.5972, 0.9959], ["S", 0.9323, 0.5984, 0.1162], ["W", 0.0977, 0.0978, 0.0555], ["S", 0.7652, 0.764, 0.9958], ["S", 0.7659, 0.7645, 0.1154], ["W", 0.2652, 0.4317, 0.0557], ["S", 0.9311, 0.098, 0.9955], ["S", 0.9311, 0.0963, 0.116], ["W", 0.4316, 0.7651, 0.0553], ["S", 0.0962, 0.429, 0.9965], ["S", 0.0975, 0.4304, 0.1155], ["W", 0.4318, 0.2649, 0.056], ["S", 0.0981, 0.9313, 0.9953], ["S", 0.0985, 0.9318, 0.1157], ["W", 0.5984, 0.5977, 0.056], ["S", 0.2652, 0.2651, 0.9956], ["S", 0.2639, 0.264, 0.1155], ["W", 0.7653, 0.9314, 0.0556], ["S", 0.4332, 0.598, 0.996], ["S", 0.4322, 0.6002, 0.1152], ["W", 0.5981, 0.0983, 0.0559], ["S", 0.2639, 0.7646, 0.9962], ["S", 0.2653, 0.7667, 0.1151], ["W", 0.7652, 0.4315, 0.0563], ["S", 0.4322, 0.0989, 0.9956], ["S", 0.4312, 0.0981, 0.116], ["W", 0.9325, 0.7644, 0.0557], ["S", 0.5988, 0.4313, 0.996], ["S", 0.5983, 0.4314, 0.1163], ["W", 0.9307, 0.263, 0.0563], ["S", 0.5984, 0.9321, 0.9956], ["S", 0.5987, 0.9314, 0.1157], ["N", 0.776, 0.8272, 0.6577], ["O", 0.5478, 0.966, 0.3391], ["Ga", 0.395, 0.0993, 0.451], ["Ga", 0.4253, 0.6194, 0.4612], ["O", 0.976, 0.4148, 0.7272], ["Ga", 0.0826, 0.6843, 0.6666], ["O", 0.9377, 0.8303, 0.758], ["Ga", 0.2219, 0.3231, 0.4329], ["O", 0.4573, 0.896, 0.2374], ["O", 0.161, 0.1311, 0.6424], ["O", 0.4001, 0.6617, 0.8134], ["Ga", 0.2398, 0.0191, 0.6464], ["N", 0.7578, 0.8898, 0.2314], ["Ga", 0.4136, 0.8962, 0.7117], ["O", 0.5202, 0.6205, 0.3139], ["Ga", 0.8917, 0.3816, 0.7921], ["O", 0.1927, 0.4296, 0.5558], ["Ga", 0.4546, 0.8384, 0.8381], ["O", 0.6132, 0.1843, 0.5455], ["Ga", 0.5116, 0.4814, 0.2669], ["Ga", 0.6007, 0.8118, 0.6458], ["O", 0.732, 0.9541, 0.5077], ["Ga", 0.5262, 0.2019, 0.7065], ["O", 0.9631, 0.8041, 0.5604], ["Ga", 0.2336, 0.429, 0.2252], ["O", 0.6284, 0.5058, 0.39], ["O", 0.8212, 0.5077, 0.7966], ["N", 0.5685, 0.9315, 0.6039], ["O", 0.2835, 0.3626, 0.8338], ["O", 0.893, 0.252, 0.533], ["O", 0.0516, 0.0275, 0.2784], ["Ga", 0.1415, 0.5964, 0.2721], ["O", 0.0623, 0.2707, 0.2232], ["O", 0.2328, 0.6054, 0.2096], ["Ga", 0.2789, 0.8187, 0.463], ["O", 0.8877, 0.6076, 0.6484], ["O", 0.6368, 0.4233, 0.2804], ["O", 0.9307, 0.2496, 0.3336], ["Ga", 0.9605, 0.3349, 0.665], ["O", 0.7345, 0.7404, 0.8604], ["O", 0.083, 0.8518, 0.6562], ["Ga", 0.5357, 0.391, 0.448], ["N", 0.2066, 0.9553, 0.4734], ["O", 0.0798, 0.1198, 0.5425], ["Ga", 0.5119, 0.5353, 0.5764], ["O", 0.3783, 0.7457, 0.4991], ["Ga", 0.6479, 0.4692, 0.7593], ["Ga", 0.1506, 0.5549, 0.7534], ["Ga", 0.2541, 0.502, 0.8502], ["O", 0.1209, 0.9085, 0.3654], ["O", 0.4489, 0.2426, 0.4974], ["N", 0.5888, 0.7562, 0.4228], ["O", 0.406, 0.4577, 0.212], ["Ga", 0.0813, 0.1753, 0.6947], ["O", 0.7827, 0.1958, 0.7999], ["O", 0.3949, 0.434, 0.4713], ["O", 0.8177, 0.831, 0.3451], ["Ga", 0.551, 0.8507, 0.5395], ["Ga", 0.6551, 0.6845, 0.367], ["O", 0.9656, 0.029, 0.8493], ["O", 0.9002, 0.1502, 0.6937], ["Ga", 0.4556, 0.2171, 0.5664], ["O", 0.5581, 0.6787, 0.5292], ["Ga", 0.8669, 0.8497, 0.2769], ["O", 0.3464, 0.8636, 0.8838], ["O", 0.281, 0.7484, 0.6667], ["O", 0.5241, 0.8045, 0.7119], ["Ga", 0.6429, 0.9604, 0.242], ["O", 0.5439, 0.2301, 0.6314], ["Ga", 0.7249, 0.1514, 0.3379], ["O", 0.4581, 0.9714, 0.4399], ["Ga", 0.9673, 0.6905, 0.7853], ["Ga", 0.0883, 0.7244, 0.3655], ["Ga", 0.5845, 0.9246, 0.4057], ["Ga", 0.768, 0.3099, 0.5095], ["Ga", 0.9278, 0.1113, 0.5021], ["O", 0.8075, 0.302, 0.6261], ["N", 0.1385, 0.1553, 0.3869], ["Ga", 0.1261, 0.9741, 0.536], ["Ga", 0.768, 0.7929, 0.7278], ["O", 0.4305, 0.2317, 0.4014], ["Ga", 0.1917, 0.2743, 0.588], ["Ga", 0.8381, 0.6206, 0.5342], ["O", 0.2092, 0.4785, 0.2944], ["Ga", 0.3909, 0.9282, 0.297], ["O", 0.7135, 0.3765, 0.4552], ["O", 0.4531, 0.6175, 0.6275], ["O", 0.6434, 0.9632, 0.8577], ["Ga", 0.9619, 0.1597, 0.3874], ["O", 0.139, 0.1441, 0.7559], ["O", 0.2897, 0.0381, 0.5779], ["O", 0.7656, 0.0791, 0.4002], ["O", 0.8784, 0.7034, 0.2495], ["Ga", 0.9019, 0.784, 0.6298], ["O", 0.262, 0.5786, 0.9107], ["Ga", 0.7556, 0.0881, 0.7418], ["Ga", 0.8384, 0.5446, 0.2828], ["O", 0.4786, 0.2917, 0.7632], ["O", 0.7407, 0.1477, 0.2641], ["Ga", 0.1954, 0.0844, 0.3279], ["Ga", 0.7721, 0.9079, 0.8375], ["Ga", 0.506, 0.2751, 0.333], ["Ga", 0.9348, 0.2854, 0.2631], ["O", 0.0844, 0.483, 0.8179], ["Ga", 0.7423, 0.8054, 0.4732], ["O", 0.6788, 0.5155, 0.5811], ["Ga", 0.6448, 0.1246, 0.6091], ["O", 0.254, 0.0785, 0.8276], ["O", 0.3524, 0.0337, 0.6993], ["O", 0.0972, 0.6871, 0.7404], ["O", 0.6876, 0.3837, 0.7056], ["Ga", 0.3118, 0.2473, 0.7946], ["O", 0.0319, 0.254, 0.4516], ["Ga", 0.7325, 0.4288, 0.6367], ["O", 0.1597, 0.6864, 0.4216], ["O", 0.764, 0.6502, 0.478], ["Ga", 0.0838, 0.9773, 0.424], ["O", 0.0754, 0.8196, 0.8335], ["O", 0.3874, 0.3448, 0.5842], ["N", 0.6227, 0.6184, 0.7507], ["Ga", 0.2716, 0.5686, 0.6484], ["Ga", 0.2704, 0.9212, 0.8354], ["Ga", 0.0313, 0.4352, 0.5585], ["O", 0.2857, 0.5336, 0.7213], ["O", 0.2172, 0.7597, 0.3088], ["O", 0.93, 0.9549, 0.4605], ["O", 0.9085, 0.4962, 0.5346], ["Ga", 0.3407, 0.4893, 0.3391], ["O", 0.6734, 0.2812, 0.3545], ["Ga", 0.0657, 0.9797, 0.8013], ["N", 0.9158, 0.576, 0.3491], ["O", 0.6032, 0.0786, 0.7071], ["O", 0.136, 0.3398, 0.6528], ["O", 0.9548, 0.468, 0.2562], ["O", 0.082, 0.5275, 0.6273], ["Ga", 0.7773, 0.4556, 0.3907], ["N", 0.367, 0.0937, 0.3001], ["O", 0.3728, 0.3431, 0.3155], ["O", 0.3871, 0.9023, 0.7835], ["Ga", 0.4674, 0.6383, 0.7499], ["O", 0.7612, 0.9343, 0.7684], ["O", 0.2877, 0.5037, 0.4034], ["H", 0.0557, 0.0994, 0.255], ["H", 0.7141, 0.8077, 0.2064], ["H", 0.3681, 0.1188, 0.2623], ["H", 0.3249, 0.6915, 0.2095], ["H", 0.7641, 0.7446, 0.8955], ["H", 0.0036, 0.1299, 0.8502], ["H", 0.2581, 0.6649, 0.9066], ["H", 0.6795, 0.0595, 0.8435]]}, "definitions": "The barrier for holes is the channel's valence edge less the insulator's, and that for electrons is the insulator's conduction edge less the channel's. By our own rule, the glass's valence edge passes over one filled level for every 20 anions, which in oxides usually puts it 0.2 to 0.7 eV under the highest, and with nitrogen can put it further. Its conduction edge passes over up to as many empty levels that are spread over fewer than ten atoms.", "run_times": ["r²SCAN and HSE06 on the channel in our DFT code, 2 runs (3 to 12 atoms): 22 to 28 s each on 16 vCPUs (AMD EPYC, Intel Xeon).", "melt, quench and vibrations of the glass with PET-MAD, 6 runs (124 atoms): 2,705 to 3,780 s each on 4 vCPUs (AMD EPYC).", "r²SCAN relaxation of the glass in our DFT code, 6 runs (124 atoms): 162 to 2,187 s each on 16 vCPUs (AMD EPYC, Intel Xeon).", "levels of the glass in our DFT code, once with HSE06 and twice with dielectric-dependent PBE0, 6 runs (124 atoms): 413 to 1,172 s each on 16 vCPUs (AMD EPYC, Intel Xeon).", "melt and quench of the film with PET-MAD, 16 runs (150 atoms): 1,989 to 5,674 s each on 4 vCPUs (AMD EPYC).", "relaxation of the sheet on the film with PET-MAD and D3, 16 runs (186 atoms): 515 to 1,269 s each on 4 vCPUs (AMD EPYC).", "r²SCAN+rVV10 relaxation of the stack in our DFT code, 16 runs (186 atoms): 65 to 136 s each on 16 vCPUs (AMD EPYC, Intel Xeon)."]}